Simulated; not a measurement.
{"formula": "Zn4TeSe3", "space_group": "R3m", "property": "electric field gradients and quadrupole couplings", "method": {"name": "r²SCAN+rVV10", "program": "dft", "known_error": "In our tests on 74 crystals, 83 quadrupole couplings of various elements lay typically 10% from the measured ones, and within 25% four times in five, though small ones can be far off."}, "notes": ["The gradients are for atoms at rest. Vzz is the tensor's principal value of largest size. A coupling is the size of eQVzz/h, for the isotope's tabulated quadrupole moment Q (Stone, IAEA, INDC(NDS)-0833, 2021). A site's number counts its element's sites in the structure's order.", "Spin–orbit coupling is left out, which can move the gradients at and beside Te. In our tests it moved some heavy elements' by next to nothing, and Bi's in Bi₂Se₃ by over half.", "The remaining notes are on the crystal's structure and ground state.", "Without spin–orbit coupling, a narrow gap in r²SCAN+rVV10 of a compound of Sb, Te, Hg or Tl can be too wide as well as too narrow.", "With spin–orbit coupling a gap in r²SCAN+rVV10 is usually too narrow, so it needn't be nearer the real one than the gap without."], "structure": {"cell": {"a": 4.069, "c": 39.845}, "sites": [["Zn", "3a", 0, 0, 0], ["Zn", "3a", 0, 0, 0.2418], ["Zn", "3a", 0, 0, 0.4942], ["Zn", "3a", 0, 0, 0.7469], ["Te", "3a", 0, 0, 0.3076], ["Se", "3a", 0, 0, 0.061], ["Se", "3a", 0, 0, 0.5556], ["Se", "3a", 0, 0, 0.8083]], "relaxed_in": "r²SCAN+rVV10", "starting_structure": "a calculated one from the Alexandria database"}, "values": {"sites": {"Zn1": {"Vzz_1e21_V_per_m2": 0.03, "asymmetry": 0.0, "Vzz_axis": "along c (towards a neighbouring Se)", "isotope": "67Zn", "quadrupole_coupling_size_MHz": 0.089, "highest_NQR_line_MHz": 0.027}, "Zn2": {"Vzz_1e21_V_per_m2": 0.31, "asymmetry": 0.0, "Vzz_axis": "along c (towards a neighbouring Te)", "isotope": "67Zn", "quadrupole_coupling_size_MHz": 0.927, "highest_NQR_line_MHz": 0.278}, "Zn3": {"Vzz_1e21_V_per_m2": -0.36, "asymmetry": 0.0, "Vzz_axis": "along c (towards a neighbouring Se)", "isotope": "67Zn", "quadrupole_coupling_size_MHz": 1.07, "highest_NQR_line_MHz": 0.32}, "Zn4": {"Vzz_1e21_V_per_m2": -0.37, "asymmetry": 0.0, "Vzz_axis": "along c (towards a neighbouring Se)", "isotope": "67Zn", "quadrupole_coupling_size_MHz": 1.1, "highest_NQR_line_MHz": 0.329}, "Te": {"Vzz_1e21_V_per_m2": 10.3, "asymmetry": 0.0}, "Se1": {"Vzz_1e21_V_per_m2": -1.56, "asymmetry": 0.0}, "Se2": {"Vzz_1e21_V_per_m2": -2.16, "asymmetry": 0.0}, "Se3": {"Vzz_1e21_V_per_m2": -2.28, "asymmetry": 0.0}}}, "ground_state": {"method": "r²SCAN+rVV10", "program": "dft", "energy_above_hull_meV_per_atom": 23, "magnetic_order": "none"}, "run_times": {"this_property": ["r²SCAN+rVV10 single point with electric field gradients (8 atoms, 256 k-points): 31 s on 4 vCPUs (Intel Xeon)."]}}